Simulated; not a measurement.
{"title": "Dissociative adsorption, on bare InAs(110): InMe₃ dissociates at its bond to Me", "sort": "dissociative adsorption", "process": "Steps of this sort occur in chemical vapour and atomic layer deposition. These molecules and this surface are one of many combinations that were calculated for comparison, and need not be a working process.", "equation": "InMe₃ → InMe₂* + Me*", "notation": "A star marks what is bound to the surface. Me is methyl.", "surface": "bare InAs(110)", "molecules": ["InMe₃, trimethylindium (TMIn)"], "series": [{"series": "on several surfaces: InMe₃ dissociates at its bond to Me", "what_changes": "the surface", "here": "bare InAs(110)"}, {"series": "on bare InAs(110): MMe₃ dissociates at its bond to Me", "what_changes": "the central atom M", "here": "In"}], "method": {"slab": "The slab was cut from the bulk crystal, with 5 atomic layers and a bare, relaxed back. The lowest 2 are held. The cell has r²SCAN+rVV10's own lattice constants. For this record DFT relaxed all but the 24 held atoms of the slab's 60 (In₃₀As₃₀), in a periodic cell of 12.90 by 12.16 Å at 90° (1.57 nm²) that is 27.5 Å high.", "dft": "Plane-wave PAW DFT in our DFT code, with a cutoff of 510 eV (around which the plane waves fade out), a 2×2 mesh of k-points shifted from Γ by 0.5 and 0.5 of a step, Gaussian smearing of 0.01 eV and a dipole correction. Each gas is one molecule in a box, at the same cutoff. Structures were converged on r²SCAN+rVV10's own forces, to 0.03 eV/Å unless a doubt says otherwise, by our optimiser, in which a learned potential only chooses the next point. Each energy is then a single point with a search for lower electronic states, magnetic ones included. The values in HSE06-D3(BJ), rev-vdW-DF2, RPBE and ωB97M-V are such single points on r²SCAN+rVV10's structures, and not those methods' own minima or saddles. RPBE has no dispersion term, so can put a state that dispersion binds, as it does a large adsorbed molecule, far too high.", "search": "Paths were searched with the potential PET-MAD (PET-MAD-S 1.6, learned from r²SCAN without spin), with D3(BJ) added. From 4 choices of reacting atoms it relaxed 205 poses with the bonds half made, tried to climb from 17 of them to saddles, and drove the bonds from 20 other starts, and found 19 paths, repeats included. The choices were of these sorts: with the molecule's In brought to an As atom bonded to three In, and its C to an In atom bonded to three As, across the bond between those; with the molecule's In brought to an As atom bonded to four In, and its C to an In atom bonded to three As, across the bond between those. A second learned potential made 76 further searches for saddles and relaxed 200 poses of the adsorbed gas. The path that is given began as the second potential's proposal. One of the lowest paths was then tried in DFT. A lower path, or another reaction altogether, may exist. Any barrier between the gas and the path's start wasn't searched for in DFT.", "zero_point_terms": "They are harmonic, from the vibrations of 19 atoms at and around the reacting bonds, with all the others held. Each is for r²SCAN+rVV10's own states, and needn't suit a method whose value is between others."}, "known_errors": ["This sort of step missed our check against measurements. Against 2 measured activation energies of water's and methanol's sticking on Si(001), with zero-point terms added, r²SCAN+rVV10 was off by 0.45 eV on average (123% of their mean size), and too low in each. On the same structures the error was 0.27 eV (74%) in HSE06-D3(BJ), 0.33 eV (92%) in rev-vdW-DF2, 0.15 eV (40%) in RPBE. An apparent activation energy of sticking is only a rough measure of the saddle's energy from the gas. No precursor was checked.", "In 97 random steps of this kind, searched with one potential, a second search with twice the tries found a path more than 0.1 eV lower, or one with no barrier, in 16, where barriers averaged 0.9 eV. Three slower ones hadn't ended, and neither search can find a mechanism that wasn't among its routes.", "On our structures, mostly of non-metals, VASP's single points repeated 133 of r²SCAN+rVV10's barriers to 0.008 eV on average (1% of their mean size), and 159 reaction energies to 0.012 eV (1%). A finer k-mesh moved such values by under 0.01 eV on average (under 1%), and by 0.17 eV at most.", "Energies are electronic ones, extrapolated to no smearing, with no zero-point, thermal or entropy terms and no spin–orbit coupling. They hold for this slab and coverage, and the slab's size wasn't varied for this case."], "doubts": ["Some of these results are doubtful; see the notes after them."], "reacting_bonds": {"site_and_mechanism": "with the molecule's In brought to an As atom bonded to three In, and its C to an In atom bonded to three As, across the bond between those", "bonds_to_form": ["In61–As55", "C62–In49"], "bonds_to_break": ["In61–C62"], "bonds_free_to_break_or_stay": ["As55–In49"]}, "outcome": "No barrier was found along this path. DFT followed it downhill to the reacted state. It starts 0.33 eV below the reactants apart, with the gas's nearest atom 3.4 Å from one of the surface's. The gas can also stay whole, as the adsorbed complex, and the barrier from that is unknown.", "values": [{"quantity": "barrier from the path's start to its end", "definition": "No saddle was found, in r²SCAN+rVV10. The other methods didn't test that.", "eV": {"r²SCAN+rVV10": 0.0}}, {"quantity": "adsorption energy", "definition": "The energy of the adsorbed complex less that of the reactants apart. It's negative where the gas binds, before it reacts. Only places near the reacting sites were searched.", "eV": {"r²SCAN+rVV10": -1.26, "HSE06-D3(BJ)": -1.38, "rev-vdW-DF2": -0.96, "RPBE": 0.03, "ωB97M-V": -1.19}, "agreement": "The slab's 4 methods with dispersion agree on the sign, and span 0.42 eV, or 33% of r²SCAN+rVV10's value.", "zero_point_term_to_add_eV": {"r²SCAN+rVV10": 0.04}}, {"quantity": "reaction energy", "definition": "The energy of the path's end less that of the reactants apart. It's negative where the step releases energy. The product is the minimum in which this path ends, and may not be the lowest.", "eV": {"r²SCAN+rVV10": -1.51, "HSE06-D3(BJ)": -1.72, "rev-vdW-DF2": -1.21, "RPBE": -0.17, "ωB97M-V": -1.59}, "agreement": "The slab's 4 methods with dispersion agree on the sign, and span 0.51 eV, or 34% of r²SCAN+rVV10's value. RPBE, without dispersion, has the same sign as r²SCAN+rVV10.", "zero_point_term_to_add_eV": {"r²SCAN+rVV10": 0.04}}], "notes": ["A separate search over sites and conformers found no product of this equation alone that lies more than 0.05 eV below this path's."], "states": {"about": "All of these are r²SCAN+rVV10's, unless a key names another method. An atom's number is its place in the cell, and a bonded neighbour is any atom within about 1.3 times the sum of the covalent radii, which at a saddle can be a mere contact. Energies count from the surface before the step, with any arriving gas far away. A slab's gap and edges are those of the whole thin slab at its k-points, surface states and underside included, so they aren't the material's own. Those points omit Γ, so they can overstate even the slab's gap, and serve only to compare states. Where a molecule has no bound empty level, its LUMO is a state of its box. The dipole is the whole cell's, and is positive where its positive end is on top.", "in_order": [{"state": "the surface before the step", "is": "a minimum", "lengths_Å": {"As55–In49": 2.61}, "bonded_neighbours_Å": {"In49": "As43 2.60, As55 2.61, As59 2.61", "As55": "In51 2.61, In49 2.61, In40 2.66"}, "bader_charges_e": {"In49": 0.74, "As55": -0.68}, "gap_eV": {"r²SCAN+rVV10": 1.69, "HSE06-D3(BJ)": 2.0}, "band_edges_from_the_vacuum_eV": {"r²SCAN+rVV10": {"highest_filled": -5.4, "lowest_empty": -3.71}, "HSE06-D3(BJ)": {"highest_filled": -5.54, "lowest_empty": -3.54}}, "dipole_e_Å": 0.0}, {"state": "the arriving gas", "is": "a molecule of InC₃H₉", "lengths_Å": {"In61–C62": 2.17}, "bonded_neighbours_Å": {"In61": "C62 2.17, C66 2.17, C70 2.17", "C62": "H65 1.09, H64 1.09, H63 1.09, In61 2.17"}, "bader_charges_e": {"In61": 1.23, "C62": -0.38}, "homo_lumo_gap_eV": {"r²SCAN+rVV10": 4.75, "HSE06-D3(BJ)": 5.39}}, {"state": "the adsorbed complex", "is": "a minimum off the path, the lowest that was found with the gas whole and none of the step's bonds parted, which may lie at another site", "energy_eV": -1.26, "lengths_Å": {"In61–C62": 2.28, "In61–As55": 2.8, "C62–In52": 2.62}, "bonded_neighbours_Å": {"In52": "C62 2.62, As58 2.62, As56 2.64, As46 2.65", "As55": "In51 2.62, In49 2.62, In40 2.68, In61 2.80", "In61": "C66 2.16, C70 2.20, C62 2.28, As55 2.80", "C62": "H64 1.09, H63 1.09, H65 1.09, In61 2.28, In52 2.62"}, "bader_charges_e": {"In52": 0.85, "As55": -0.85, "In61": 1.21, "C62": -0.46, "sum over the atoms from the gas": -0.05}, "gap_eV": {"r²SCAN+rVV10": 1.7, "HSE06-D3(BJ)": 2.02}, "dipole_e_Å": 0.14, "other_bonds_since_the_reactants": "In52–C62 formed"}, {"state": "the path's start", "is": "no minimum, but the point from which DFT's free relaxation began, as the potential's search placed it", "energy_eV": -0.33, "lengths_Å": {"In61–As55": 4.27, "C62–In49": 3.82, "In61–C62": 2.18, "As55–In49": 2.62}}, {"state": "the path's end", "is": "a minimum", "energy_eV": -1.51, "lengths_Å": {"In61–As55": 2.61, "C62–In49": 2.17, "In61–C62": 5.35, "As55–In49": 2.76}, "bonded_neighbours_Å": {"In49": "C62 2.17, As59 2.64, As43 2.66, As55 2.76", "As55": "In61 2.61, In51 2.62, In40 2.66, In49 2.76", "In61": "C70 2.17, C66 2.17, As55 2.61", "C62": "H64 1.09, H63 1.09, H65 1.09, In49 2.17"}, "bader_charges_e": {"In49": 0.96, "As55": -0.87, "In61": 1.1, "C62": -0.37, "sum over the atoms from the gas": -0.04}, "gap_eV": {"r²SCAN+rVV10": 1.72, "HSE06-D3(BJ)": 2.03}, "dipole_e_Å": 0.29}]}, "structures": {"about": "Positions in Å of the reacting groups and the atoms that hold them, with the vacuum along +z. The slab is periodic in its plane, so two bonded atoms may be printed a cell apart. The minima and saddles are r²SCAN+rVV10's.", "the path's start": "In40 6.43 2.98 12.84; As43 4.29 -1.55 12.72; In49 4.27 0.38 14.46; In51 8.59 0.41 14.43; As55 6.43 1.68 15.17; As59 2.13 1.71 15.15; In61 5.05 0.23 18.94; C62 3.84 -1.25 17.89; H63 3.56 -2.00 18.63; H64 4.38 -1.77 17.10; H65 2.91 -0.83 17.49; C66 4.14 2.04 19.69; H67 4.78 2.91 19.51; H68 4.02 1.95 20.77; H69 3.16 2.22 19.25; C70 7.06 -0.31 19.53; H71 7.11 -0.35 20.62; H72 7.36 -1.28 19.13; H73 7.79 0.44 19.21", "the path's end": "In40 6.43 3.01 12.65; As43 4.29 -1.48 12.78; In49 4.09 -0.01 15.00; In51 8.74 0.42 14.39; As55 6.40 1.49 14.83; As59 2.14 1.75 15.16; In61 6.57 3.65 16.29; C62 4.42 -1.23 16.77; H63 4.41 -0.60 17.65; H64 5.39 -1.73 16.69; H65 3.63 -1.98 16.85; C66 4.63 4.38 16.94; H67 4.68 5.43 17.23; H68 4.33 3.80 17.82; H69 3.87 4.22 16.18; C70 8.49 4.43 16.89; H71 8.41 5.47 17.22; H72 8.85 3.84 17.74; H73 9.24 4.33 16.10"}, "notes_on_the_results": {"doubts": ["Off the path, the search met a minimum at -1.34 eV in r²SCAN+rVV10, in which bonds have already changed (In61–C70 parted). So there may be an easier way, and no value counts from it."]}, "run_times": ["search for the step's paths with the learned potential PET-MAD and D3(BJ) (73 atoms): 2,123 s on 16 vCPUs (AMD EPYC).", "first guesses at the step's saddles with the learned potential PET-MAD and D3(BJ) (73 atoms): 168 s on 16 vCPUs (Intel Xeon).", "searches for saddles and their ends with a learned potential, and not DFT, 2 runs (73 atoms): 9 to 171 s each on one shared H100.", "relaxations with a learned potential, and not DFT, 2 runs (73 atoms): 47 to 85 s each on one shared H100.", "checks of the proposed structures with the learned potential PET-MAD and D3(BJ), 2 runs (73 atoms): 18 to 36 s each on 8 vCPUs (AMD EPYC).", "r²SCAN+rVV10 relaxation in our DFT code, with the learned potential PET-MAD choosing the steps, 9 runs (60 to 73 atoms): 49 to 820 s each on 16 vCPUs (AMD EPYC, Intel Xeon).", "r²SCAN+rVV10 single point in our DFT code, with a search for lower electronic states, 11 runs (60 to 73 atoms): 115 to 494 s each on 16 vCPUs (AMD EPYC, Intel Xeon).", "r²SCAN+rVV10 relaxation of a molecule in our DFT code, with the learned potential PET-MAD choosing the steps (13 atoms): 16 s on 8 vCPUs (AMD EPYC).", "r²SCAN+rVV10 single point of a molecule in our DFT code, with a search for lower electronic states (13 atoms): 22 s on 8 vCPUs (AMD EPYC).", "r²SCAN+rVV10 search for saddles and their ends in our DFT code, with the learned potential PET-MAD choosing the steps (73 atoms): 680 s on 16 vCPUs (AMD EPYC).", "search for the lowest product with the learned potential PET-MAD and D3(BJ) (73 atoms): 254 s on 16 vCPUs (Intel Xeon).", "rev-vdW-DF2 single point of a molecule in our DFT code, with a search for lower electronic states (13 atoms): 30 s on 8 vCPUs (AMD EPYC).", "RPBE single point of a molecule in our DFT code, with a search for lower electronic states (13 atoms): 18 s on 8 vCPUs (AMD EPYC).", "HSE06-D3(BJ) single point of a molecule in our DFT code, with a search for lower electronic states (13 atoms): 39 s on 8 vCPUs (AMD EPYC).", "ωB97M-V single point of a molecule in our DFT code, with a search for lower electronic states (13 atoms): 93 s on 8 vCPUs (AMD EPYC).", "rev-vdW-DF2 single point in our DFT code, with a search for lower electronic states (60 atoms): 76 s on 16 vCPUs (AMD EPYC).", "RPBE single point in our DFT code, with a search for lower electronic states (60 atoms): 66 s on 16 vCPUs (AMD EPYC).", "HSE06-D3(BJ) single point in our DFT code, with a search for lower electronic states (60 atoms): 32 s on one H200.", "ωB97M-V single point in our DFT code, with a search for lower electronic states (60 atoms): 4,059 s on 16 vCPUs (Intel Xeon).", "rev-vdW-DF2 single points on 2 structures in our DFT code, with a search for lower electronic states (73 atoms): 218 s on 16 vCPUs (AMD EPYC).", "RPBE single points on 2 structures in our DFT code, with a search for lower electronic states (73 atoms): 191 s on 16 vCPUs (AMD EPYC).", "HSE06-D3(BJ) single points on 2 structures in our DFT code, with a search for lower electronic states (73 atoms): 54 s on one H100.", "ωB97M-V single points on 2 structures in our DFT code, with a search for lower electronic states (73 atoms): 178 s on one H100.", "r²SCAN+rVV10 force constants by finite differences in our DFT code, 3 runs (60 to 73 atoms): 729 to 4,600 s each on 16 vCPUs (AMD EPYC, Intel Xeon).", "r²SCAN+rVV10 force constants by finite differences in our DFT code (13 atoms): 418 s on 8 vCPUs (AMD EPYC)."]}